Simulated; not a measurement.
{"formula": "NaB(OH)4", "space_group": "P2_12_12_1", "property": "electric field gradients and quadrupole couplings", "method": {"name": "r²SCAN", "program": "dft", "known_error": "In our tests on 74 crystals, 83 quadrupole couplings of various elements lay typically 10% from the measured ones, and within 25% four times in five, though small ones can be far off."}, "notes": ["The gradients are for atoms at rest. Vzz is the tensor's principal value of largest size. A coupling is the size of eQVzz/h, for the isotope's tabulated quadrupole moment Q (Stone, IAEA, INDC(NDS)-0833, 2021). A site's number counts its element's sites in the structure's order.", "Our tests had no ²H. Where water or a CH₃, NH₃ or NH₄ group turns, a measured coupling is an average, and can be far smaller.", "The remaining notes are on the crystal's structure and ground state.", "The gap in r²SCAN is typically 20 to 30% too narrow, by our tests."], "caution": "Some of these results are doubtful; see the notes after them.", "values": {"sites": {"Na": {"Vzz_1e21_V_per_m2": 1.22, "asymmetry": 0.45, "isotope": "23Na", "quadrupole_coupling_size_MHz": 3.07, "highest_NQR_line_MHz": 1.58}, "H1": {"Vzz_1e21_V_per_m2": 3.18, "asymmetry": 0.08, "isotope": "2H", "quadrupole_coupling_size_MHz": 0.22, "highest_NQR_line_MHz": 0.169}, "H2": {"Vzz_1e21_V_per_m2": 3.42, "asymmetry": 0.1, "isotope": "2H", "quadrupole_coupling_size_MHz": 0.236, "highest_NQR_line_MHz": 0.183}, "H3": {"Vzz_1e21_V_per_m2": 3.47, "asymmetry": 0.09, "isotope": "2H", "quadrupole_coupling_size_MHz": 0.24, "highest_NQR_line_MHz": 0.185}, "H4": {"Vzz_1e21_V_per_m2": 4.29, "asymmetry": 0.08, "isotope": "2H", "quadrupole_coupling_size_MHz": 0.296, "highest_NQR_line_MHz": 0.228}, "B": {"Vzz_1e21_V_per_m2": -0.182, "asymmetry": 0.93, "Vzz_axis": "at 45° to its shortest bond (to O)", "isotope": "11B", "quadrupole_coupling_size_MHz": 0.179, "highest_NQR_line_MHz": 0.102}, "O1": {"Vzz_1e21_V_per_m2": 10.9, "asymmetry": 0.82, "isotope": "17O", "quadrupole_coupling_size_MHz": 6.73, "highest_NQR_line_MHz": 1.83}, "O2": {"Vzz_1e21_V_per_m2": 13.4, "asymmetry": 0.8, "isotope": "17O", "quadrupole_coupling_size_MHz": 8.28, "highest_NQR_line_MHz": 2.27}, "O3": {"Vzz_1e21_V_per_m2": 11.2, "asymmetry": 0.85, "isotope": "17O", "quadrupole_coupling_size_MHz": 6.91, "highest_NQR_line_MHz": 1.87}, "O4": {"Vzz_1e21_V_per_m2": 10.8, "asymmetry": 0.8, "isotope": "17O", "quadrupole_coupling_size_MHz": 6.7, "highest_NQR_line_MHz": 1.83}}}, "structure": {"cell": {"a": 5.328, "b": 6.484, "c": 9.432}, "sites": [["Na", "4a", 0.0433, 0.2206, 0.2286], ["H", "4a", 0.0053, 0.7311, 0.7836], ["H", "4a", 0.1578, 0.2174, 0.9377], ["H", "4a", 0.1799, 0.8985, 1.0018], ["H", "4a", 0.2166, 0.445, 0.5932], ["B", "4a", 0.0234, 0.5092, 0.9399], ["O", "4a", 0.1025, 0.7009, 0.8699], ["O", "4a", 0.1089, 0.5157, 0.0893], ["O", "4a", 0.1341, 0.3279, 0.8681], ["O", "4a", 0.2467, 0.0108, 0.0599]], "relaxed_in": "r²SCAN", "starting_structure": "a calculated one from the Open Quantum Materials Database"}, "ground_state": {"method": "r²SCAN", "program": "dft", "energy_above_hull_meV_per_atom": 0, "magnetic_order": "none"}, "notes_on_the_results": {"notes": ["By Löwdin's projections, B's p orbital along the axis of Vzz holds 0.59 electrons, and the two across it 0.58 each on average. These counts move charge from anions to cations, so they compare only between sites with like neighbours, and to about 0.03 electron. In our tests an imbalance of under 0.2 electron followed the gradient poorly.", "Where the asymmetry is near 1, Vzz's sign and axis say little."]}, "run_times": {"this_property": ["r²SCAN single point with electric field gradients (40 atoms, 120 k-points): 10 s on 16 vCPUs (AMD EPYC).", "r²SCAN single point (40 atoms, 120 k-points): 16 s on 16 vCPUs (AMD EPYC).", "Together these used 6.9 vCPU-minutes."]}}